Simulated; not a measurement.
{"material": "amorphous Ti₇₈Hf₁₆Zr₆ oxide", "family": "optical oxide films and glasses", "design": {"base": "Ti", "second": "Hf", "second_percent": 16, "third": "Zr", "third_percent": 6, "fourth": null, "fourth_percent": 0}, "nominal_atomic_percent": {"Hf": 5.33, "O": 66.67, "Ti": 26.0, "Zr": 2.0}, "method": "One cell of this glass, which learned potentials quenched from the melt and DFT then relaxed. One cell's values scatter about the glass's. Springs kept the hot anions from pairing. So fast a quench leaves more disorder than a real glass has, and the composition may really crystallise or unmix. VASP then calculated the cells in r²SCAN+rVV10 at one k-point, without spin. A cell counts as relaxed if no force is over 0.15 eV/Å. A learned potential proposes how the ions follow a strain or a field, and directions in which it slides are pinned. That can leave one cell's modulus a fifth too high. The moduli are Voigt's averages, an upper bound. Neighbours are counted within 1.32 times the cation's usual distance to its three nearest anions, and their means are over the cations. The mean bond length averages each kind of bond's median. The formation energy is from the elements' crystals and molecules, whose runs had their own cutoff and k-meshes, with no correction. The electrons' responses are plain r²SCAN's. The spectrum is of independent electrons on a finer mesh, with the empty bands raised by HSE06's shift. Tauc's line is fitted where α is 30,000 to 200,000 per cm, and no gap is given where it ends well below the cells' lowest transitions. The index is at 633 nm, from ε∞ in a finite field, with that spectrum's dispersion.", "check_against_measurements": {"summary": "Against measurements on dense films and bulk glasses of oxides and oxynitrides, this method's mean error, and its root-mean-square error in a change, were: density 1% low and 5% (45 cases); Young's modulus 18% low and 21% (29 cases); index 1% high and 3% (34 cases); dielectric constant κ 3% low and 37% (76 cases); Tauc gap 13% low and 23% (31 cases, and 1 with no value). Over amorphous materials of all sorts, they were 1% high and 2% for 50 bond lengths, and 1% high and 13% for 53 coordination numbers. No formation energy or thermal conductivity was compared.", "properties": {"density": {"bar": "met", "least_change_taken_as_resolved": "12%"}, "Young's modulus": {"bar": "missed, with an error in a change of 21% (23% among films), against a bar of 11% and 64% for predicting no change", "least_change_taken_as_resolved": "26%"}, "refractive index": {"bar": "missed, with an error in a change of 4.1% among films, against a bar of 3.5% and 19% for predicting no change", "least_change_taken_as_resolved": "7%"}, "dielectric constant κ": {"bar": "missed, with an error in a change of 37% (45% among films), against a bar of 15% and 90% for predicting no change", "least_change_taken_as_resolved": "57%"}, "Tauc gap": {"bar": "missed, with an error in a change of 23%, against a bar of 9% and 39% for predicting no change", "least_change_taken_as_resolved": "26%"}, "mean bond length": {"bar": "missed, with an error in a change of 2.7% among films, against a bar of 2% and 22% for predicting no change", "least_change_taken_as_resolved": "4%"}, "mean coordination number": {"bar": "missed, with an error in a change of 13% (15% among films), against a bar of 10% and 69% for predicting no change", "least_change_taken_as_resolved": "17%"}}}, "atoms_in_the_cell": {"Hf": 6, "O": 68, "Ti": 26, "Zr": 2}, "density_g_per_cm3": 4.973, "youngs_modulus_gpa": 130.864, "mean_coordination": 5.853, "mean_bond_length_angstrom": 1.99, "formation_energy_ev_per_atom": -3.396, "bulk_modulus_gpa": 107.202, "shear_modulus_gpa": 50.467, "failures": [], "structure_from_the_learned_potential": {"cubic_cell_side_angstrom": 10.625, "positions_angstrom": {"Hf": [[10.441, 4.297, 0.001], [0.398, 4.56, 3.106], [7.164, 6.245, 9.812], [6.002, 0.26, 10.408], [8.474, 6.368, 2.072], [2.448, 2.009, 5.392]], "O": [[5.677, 2.622, 7.026], [8.295, 3.35, 6.898], [0.123, 7.258, 8.181], [1.843, 8.394, 10.532], [8.802, 9.317, 7.376], [3.535, 3.601, 6.036], [1.229, 8.567, 3.173], [1.046, 1.743, 6.838], [4.178, 9.541, 10.083], [4.098, 3.682, 0.082], [10.314, 3.279, 8.686], [2.231, 9.264, 7.447], [4.375, 2.088, 4.156], [9.389, 4.352, 1.79], [5.794, 10.289, 1.712], [6.717, 4.119, 9.264], [7.715, 10.393, 3.596], [8.918, 5.141, 9.508], [2.886, 6.887, 8.632], [0.678, 10.444, 1.134], [2.165, 0.452, 9.336], [2.044, 0.811, 3.747], [8.154, 10.6, 0.406], [1.525, 4.077, 1.486], [6.848, 9.564, 9.069], [10.125, 0.584, 9.335], [6.109, 2.214, 0.225], [9.993, 6.232, 3.568], [6.035, 7.702, 5.692], [8.782, 2.665, 0.009], [7.002, 2.67, 4.893], [10.269, 9.959, 4.483], [9.906, 1.234, 2.594], [5.364, 6.983, 9.506], [9.71, 8.606, 9.957], [9.454, 3.499, 4.246], [0.426, 7.636, 5.794], [7.39, 2.411, 2.48], [3.637, 6.895, 1.103], [4.781, 1.195, 9.02], [10.266, 6.427, 0.841], [8.844, 1.147, 5.566], [2.24, 3.086, 9.122], [0.609, 2.261, 0.215], [3.521, 0.868, 6.675], [1.228, 5.485, 9.779], [1.761, 5.36, 6.882], [3.17, 9.479, 2.006], [4.313, 9.944, 4.508], [1.549, 3.689, 4.489], [7.027, 5.193, 1.03], [6.838, 10.391, 6.287], [9.197, 5.664, 6.25], [4.831, 9.125, 7.382], [7.707, 1.517, 8.473], [7.617, 7.638, 0.581], [6.414, 5.053, 5.825], [6.787, 7.664, 2.967], [4.674, 4.965, 4.196], [3.209, 1.261, 1.174], [9.169, 8.435, 2.503], [7.65, 7.171, 7.936], [3.102, 7.238, 5.868], [7.531, 5.424, 3.717], [8.659, 8.087, 5.206], [4.333, 7.44, 3.764], [1.973, 6.036, 3.357], [4.282, 4.57, 8.326]], "Ti": [[8.446, 3.344, 8.684], [6.727, 8.773, 7.416], [9.868, 1.089, 0.642], [7.236, 1.649, 6.703], [2.955, 7.578, 2.611], [3.604, 10.536, 8.101], [0.699, 10.444, 3.074], [2.403, 10.163, 0.368], [3.839, 7.65, 10.059], [0.419, 7.318, 10.091], [0.867, 1.81, 8.591], [7.337, 3.346, 0.99], [6.019, 6.338, 4.314], [8.561, 1.943, 3.812], [1.771, 7.609, 7.197], [2.497, 4.941, 8.451], [8.151, 4.506, 5.364], [9.359, 7.332, 6.893], [7.488, 9.097, 2.121], [8.833, 9.91, 9.209], [2.578, 2.897, 0.452], [10.343, 7.965, 4.117], [5.291, 3.411, 5.309], [8.418, 9.983, 5.219], [4.403, 8.542, 5.573], [5.111, 3.173, 9.11]], "Zr": [[4.246, 0.455, 2.891], [2.822, 5.304, 5.065]]}}, "structure_relaxed_by_dft": {"cubic_cell_side_angstrom": 10.619, "positions_angstrom": {"Hf": [[10.431, 4.286, 0.018], [0.38, 4.55, 3.124], [7.161, 6.249, 9.796], [6.029, 0.297, 10.378], [8.459, 6.361, 2.088], [2.456, 2.021, 5.39]], "O": [[5.681, 2.63, 7.033], [8.298, 3.327, 6.898], [0.123, 7.25, 8.183], [1.841, 8.391, 10.546], [8.829, 9.295, 7.377], [3.541, 3.615, 6.036], [1.22, 8.562, 3.152], [1.063, 1.759, 6.841], [4.173, 9.541, 10.065], [4.109, 3.674, 0.086], [10.301, 3.291, 8.684], [2.239, 9.266, 7.429], [4.359, 2.088, 4.152], [9.353, 4.343, 1.805], [5.819, 10.309, 1.686], [6.713, 4.182, 9.181], [7.71, 10.392, 3.609], [8.919, 5.149, 9.515], [2.866, 6.892, 8.633], [0.681, 10.448, 1.132], [2.171, 0.456, 9.323], [2.055, 0.787, 3.765], [8.18, 0.015, 0.386], [1.502, 4.072, 1.501], [6.86, 9.575, 9.061], [10.125, 0.594, 9.302], [6.161, 2.261, 0.173], [9.957, 6.213, 3.588], [6.019, 7.681, 5.703], [8.794, 2.68, 0.021], [6.992, 2.64, 4.897], [10.253, 9.943, 4.467], [9.896, 1.231, 2.586], [5.378, 7.021, 9.456], [9.72, 8.605, 9.966], [9.437, 3.468, 4.246], [0.43, 7.622, 5.788], [7.349, 2.406, 2.498], [3.652, 6.895, 1.09], [4.772, 1.207, 9.015], [10.245, 6.414, 0.862], [8.834, 1.138, 5.575], [2.238, 3.094, 9.132], [0.617, 2.263, 0.2], [3.562, 0.86, 6.631], [1.212, 5.477, 9.779], [1.763, 5.361, 6.869], [3.178, 9.475, 2.006], [4.374, 9.916, 4.481], [1.563, 3.684, 4.477], [7.023, 5.207, 1.021], [6.844, 10.369, 6.313], [9.174, 5.655, 6.252], [4.83, 9.124, 7.382], [7.674, 1.521, 8.494], [7.588, 7.661, 0.594], [6.397, 5.027, 5.83], [6.736, 7.651, 2.982], [4.682, 4.927, 4.151], [3.214, 1.253, 1.16], [9.14, 8.413, 2.524], [7.663, 7.177, 7.949], [3.105, 7.232, 5.886], [7.518, 5.408, 3.725], [8.657, 8.071, 5.213], [4.288, 7.392, 3.773], [1.931, 6.045, 3.357], [4.264, 4.575, 8.334]], "Ti": [[8.44, 3.359, 8.69], [6.7, 8.76, 7.422], [9.867, 1.078, 0.648], [7.236, 1.638, 6.709], [2.939, 7.577, 2.593], [3.601, 10.544, 8.077], [0.708, 10.434, 3.069], [2.42, 10.156, 0.353], [3.843, 7.648, 10.04], [0.414, 7.3, 10.106], [0.865, 1.826, 8.597], [7.364, 3.364, 1.028], [6.001, 6.318, 4.323], [8.532, 1.902, 3.815], [1.755, 7.607, 7.192], [2.485, 4.941, 8.445], [8.16, 4.486, 5.36], [9.353, 7.328, 6.903], [7.448, 9.057, 2.111], [8.848, 9.904, 9.192], [2.586, 2.907, 0.465], [10.339, 7.944, 4.109], [5.289, 3.411, 5.314], [8.422, 9.96, 5.222], [4.389, 8.536, 5.579], [5.131, 3.178, 9.084]], "Zr": [[4.257, 0.464, 2.887], [2.836, 5.317, 5.036]]}}, "run_times": ["melt and quench on the learned potential PET-MAD-S 1.6 (with VASP's single points, to correct its pressure), 6 runs (99 to 102 atoms): 6,314 to 12,622 s each on 4 vCPUs (AMD EPYC).", "r²SCAN+rVV10 relaxation in VASP, 6 runs (99 to 102 atoms): 418 to 2,567 s each on 16 vCPUs (AMD EPYC, Intel Xeon).", "r²SCAN response to a field in VASP, 4 runs (99 to 102 atoms): 924 to 2,226 s each on 16 vCPUs (AMD EPYC, Intel Xeon).", "r²SCAN+rVV10 force constants in VASP, 4 runs (99 to 102 atoms): 579 to 912 s each on 16 vCPUs (AMD EPYC, Intel Xeon).", "r²SCAN+rVV10 elastic constants in VASP, 6 runs (99 to 102 atoms): 1,391 to 4,334 s each on 16 vCPUs (AMD EPYC, Intel Xeon).", "HSE06 levels in VASP, 4 runs (99 to 102 atoms): 203 to 434 s each on 16 vCPUs (AMD EPYC, Intel Xeon).", "r²SCAN optical spectrum in VASP, 4 runs (99 to 102 atoms): 825 to 1,357 s each on 16 vCPUs (AMD EPYC, Intel Xeon)."]}